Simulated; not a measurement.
{"formula": "Y2NiSe", "space_group": "Cmcm", "property": "orbital make-up of the electronic states", "method": {"name": "r²SCAN, with Löwdin's projections of the states", "program": "our DFT code", "known_error": "In our tests on 61 crystals, our DFT code and VASP agreed within 0.05 eV on a centre and 1 point on a share nine times in ten, but another choice of orbitals often changes a share by 10 to 60% of itself, and typically moves a centre by 0.1 eV, or by 0.3 for an early metal's d and 0.7 for a metal's p."}, "notes": ["Our DFT code projects the states on free atoms' orbitals, made orthogonal by Löwdin's method, and our own script averages over energy, so counts and shares are approximate.", "A shell's centre is the mean energy of the middle 80% of its filled states, over all its element's atoms, and its marks are the means around their 10% and 90% points. Its count includes its share of the bonds, so a formally empty shell has one too.", "Energies are from the Fermi level, and states are counted down to −12 eV, or −17 for Y 4d and Se 4p. A shell may have gaps between its marks, so its centre is a mean and needn't be a level. Weight in a distant band can pull a mark far out, and the centre too.", "Densities of states are of both spins, and are converged to about 5%, except beside narrow peaks and in dips. Those at the Fermi level are averaged over about 0.1 eV, so beside a steep edge they take in its tail.", "The rest of the states lies in shells that aren't named, such as most elements' outer s, or in no orbital, as between the atoms. Most metals' empty p shells aren't projected on, so their neighbours' counts and shares take in part of that weight.", "The d shell of Y is wide enough to take in part of the neighbours' states, so its weight in the filled states and at the Fermi level can be too high.", "These states are calculated without spin–orbit coupling, which would split Se 4p."], "values": {"filled_shells": {"Y 4d": {"electrons_per_atom": 2.1, "centre_eV": -2.53, "lower_mark_eV": -7.0, "upper_mark_eV": -0.2}, "Ni 3d": {"electrons_per_atom": 8.9, "centre_eV": -1.79, "lower_mark_eV": -2.5, "upper_mark_eV": -1.0}, "Se 4p": {"electrons_per_atom": 4.6, "centre_eV": -4.75, "lower_mark_eV": -6.0, "upper_mark_eV": -3.5}}, "states_at_the_fermi_level_per_eV_per_atom": 0.76, "mean_states_per_eV_per_atom_in_ranges_from_the_fermi_level": {"−1.5 to 0 eV": 0.94, "−0.3 to 0 eV": 0.69, "0 to 0.3 eV": 0.72, "0 to 1.5 eV": 0.73}, "shares_at_the_fermi_level_percent": {"Y 4d": 63, "Ni 3d": 17, "Se 4p": 3, "the rest": 17}, "states_at_the_fermi_level_per_eV_per_atom_of_its_element": {"Y 4d": 0.96, "Ni 3d": 0.51, "Se 4p": 0.084}}, "structure": {"cell": {"a": 3.909, "b": 22.059, "c": 4.128}, "sites": [["Y", "4c", 0, 0.0615, 0.25], ["Y", "4c", 0, 0.3264, 0.25], ["Ni", "4c", 0, 0.4654, 0.25], ["Se", "4c", 0, 0.1931, 0.25]], "relaxed_in": "r²SCAN", "starting_structure": "a calculated one from the Alexandria database"}, "ground_state": {"method": "r²SCAN", "program": "our DFT code", "energy_above_hull_meV_per_atom": 46, "magnetic_order": "none"}, "notes_on_the_results": {"notes": ["Within 1.5 eV of the Fermi level the density of states, per eV and atom and averaged over about 0.1 eV, is highest (2.17) at −1.40 eV. It stays above half of that from −1.68 to −1.02 eV, which reaches beyond those 1.5 eV. Within 1.5 eV of the Fermi level it is lowest (0.17) at −0.85 eV."]}, "run_times": {"this_property": ["Our DFT code, r²SCAN single point with density of states (8 atoms, 9×9×9 k-mesh, 4,624-point k-mesh for the density of states): 47 s on 16 vCPUs (AMD EPYC)."]}}